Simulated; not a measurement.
{"formula": "Pd7Pt3", "space_group": "C2/m", "property": "band gap", "method": {"name": "HSE06, without phonons or spin–orbit coupling", "program": "dft", "known_error": "In our tests HSE06 closed several narrow gaps, of up to 0.3 eV, and an optical one of 0.75 eV. A zero can also be false where the real crystal has a lower symmetry."}, "notes": ["The remaining notes are on the crystal's structure and ground state.", "The magnetic orders were compared without spin–orbit coupling, which is strong on Pt, and can change which is lowest."], "caution": "The crystal's structure or ground state is in some doubt; see the notes after the results.", "structure": {"cell": {"a": 14.141, "b": 3.906, "c": 5.552, "beta": 101.36}, "sites": [["Pd", "2a", 0, 0, 0], ["Pd", "4i", 0.1997, 0, 0.5994], ["Pd", "4i", 0.3995, 0, 0.7009], ["Pd", "4i", 0.4004, 0, 0.2014], ["Pt", "2c", 0, 0, 0.5], ["Pt", "4i", 0.1999, 0, 0.0982]], "relaxed_in": "r²SCAN", "starting_structure": "a calculated one from the Alexandria database"}, "values": {"band_gap_eV": 0.0}, "ground_state": {"method": "r²SCAN", "program": "dft", "energy_above_hull_meV_per_atom": 7, "band_gap_eV": 0.0, "band_gap_with_spin_orbit_eV": 0.0, "magnetic_order": "ferromagnetic"}, "notes_on_the_results": {"notes": ["Neither spin has a gap at the Fermi level in HSE06.", "The remaining notes are on the crystal's structure and ground state.", "DFT often gives a metal weak moments that the real one lacks, so this one's may not be real.", "Spin–orbit coupling takes the ground state's largest spin moment from 0.41 to 0.21 μB."]}, "run_times": {"this_property": ["HSE06 single point with band energies (10 atoms, 135 k-points, bands at 15 k-points, spin-polarised): 99 s on 16 vCPUs (AMD EPYC).", "HSE06 single point (10 atoms, 135 k-points, spin-polarised): 86 s on 16 vCPUs (AMD EPYC).", "Together these used 49 vCPU-minutes."]}}